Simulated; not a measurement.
{"formula": "Sc4Bi2SbTe", "space_group": "P2/m", "property": "Bader charges", "method": {"name": "r²SCAN+rVV10, with Bader's analysis of the density", "program": "our DFT code", "known_error": "In our tests on over 100 crystals, our DFT code's and VASP's mean charges of an element differed by 0.01 e in the median, and by about 0.3 e at most, in perchlorates, where our DFT code's match a calculation with all the electrons."}, "notes": ["A Bader charge is not an oxidation state: in a salt it's usually smaller, and in an alloy it also counts how the atoms share the space.", "Our own script averages the atoms' charges, and gives any maximum of the density on a bond between two like atoms of a non-metal or metalloid to those atoms.", "Electrons between the atoms, as in an electride, count as an atom's unless the density has a maximum there.", "The values leave out spin–orbit coupling."], "values": {"mean_charges_e": {"Sc": 1.56, "Bi": -1.56, "Sb": -1.69, "Te": -1.41}, "mean_basin_volumes_Å3": {"Sc": 12.5, "Bi": 39.9, "Sb": 39.1, "Te": 38.5}}, "structure": {"cell": {"a": 7.246, "b": 4.185, "c": 7.254, "beta": 109.44}, "sites": [["Sc", "2m", 0.2443, 0, 0.7457], ["Sc", "2n", 0.2453, 0.5, 0.2506], ["Bi", "1a", 0, 0, 0], ["Bi", "1e", 0.5, 0.5, 0], ["Sb", "1f", 0, 0.5, 0.5], ["Te", "1g", 0.5, 0, 0.5]], "relaxed_in": "r²SCAN+rVV10", "starting_structure": "a calculated one from the Alexandria database"}, "ground_state": {"method": "r²SCAN+rVV10", "program": "our DFT code", "energy_above_hull_meV_per_atom": 18, "magnetic_order": "none"}, "run_times": {"this_property": ["Our DFT code, r²SCAN+rVV10 single point with Bader charges (8 atoms, 420 k-points): 15 s on 16 vCPUs (AMD EPYC)."]}}